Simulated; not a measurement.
{"formula": "Mn5Si3", "space_group": "P6_3/mcm", "property": "relaxed structure and ground state", "method": {"name": "BEEF-vdW", "program": "VASP 6.6.1", "in_general": "The crystal is relaxed with density functional theory in VASP, a plane-wave PAW code, using BEEF-vdW, a nonlocal van der Waals functional that was trained on molecules, solids and surfaces, with spin. DFT starts from a learned potential's guess (PET-MAD or PET-OMat) where that lies near the starting structure, and from the starting structure too where the guess goes far. A few collinear magnetic orders are tried wherever a moment survives, and the relaxation keeps the starting symmetry unless such an order lowers it. All this is at 0 K, for perfectly ordered crystals, without zero-point energy, spin–orbit coupling or a Hubbard U. VASP gives the energies, forces and stresses, and our own optimiser moves the atoms and the cell, with the stress corrected for the finite cutoff."}, "values": {"volume_Å3_per_atom": 12.48, "density_g_per_cm3": 5.97, "formation_energy_eV_per_atom": -0.376, "band_gap_eV": 0.0, "magnetic_order": "ferromagnetic", "net_spin_moment_μB_per_formula_unit": 12.16, "largest_atomic_spin_moment_μB": 2.86}, "structure": {"cell": {"a": 6.925, "c": 4.81}, "sites": [["Mn", "4d", "1/3", "2/3", 0], ["Mn", "6g", 0.2439, 0, 0.25], ["Si", "6g", 0.6013, 0, 0.25]], "relaxed_in": "BEEF-vdW", "starting_structure": "a measured one from the Crystallography Open Database", "before_relaxation": {"space_group": "P6_3/mcm", "cell": {"a": 6.91, "c": 4.814}, "sites": [["Mn", "4d", "1/3", "2/3", 0], ["Mn", "6g", 0.2358, 0, 0.25], ["Si", "6g", 0.5992, 0, 0.25]]}}, "measured": ["Measured at an unlisted temperature: a = 6.910 Å and c = 4.814 Å (Acta Chemica Scandinavica, 1960; COD 9016260). The relaxed volume is 0.3% larger. In the measured cell, the relaxed fractional coordinates put every atom within 0.06 Å of its measured place."], "notes_on_the_results": {"notes": ["Relaxed Mn₅Si₃: space group P6_3/mcm, 16 atoms in the primitive cell, 12.48 Å³ per atom, 5.97 g/cm³", "Neighbours: Mn1 has 8 Mn (2 at 2.40 and 6 at 2.93 Å) and 6 Si at 2.44 Å. Mn2 has 5 Si (2 at 2.41, 1 at 2.47 and 2 at 2.63 Å) and 10 Mn (6 at 2.93 and 4 at 2.94 Å). Si has 9 Mn at 2.41 to 2.63 Å and 2 Si at 2.78 Å.", "Formation energy: −0.376 eV per atom, from α-Mn (space group I-43m, taken as ferrimagnetic, unlike the real metal) and Si (space group Fd-3m).", "Magnetism: ferromagnetic, with a net moment of 12.16 μB per formula unit (μ₀M = 1.419 T). The moments within atomic spheres, whose radii are about 0.4 of each atom's shortest bond and so grow with it, are Mn1 1.87, Mn2 2.86, Si −0.13 μB.", "This is the lowest state found from 17 collinear starts. On the structure relaxed from parallel spins, rougher runs with fewer k-points give the states these energies in meV per Mn, by the share of pairs that are opposed: parallel, 0; none of Mn1–Mn1 at 2.40 Å, 1/3 of Mn1–Mn2 at 2.93 Å and none of Mn2–Mn2 at 2.93 Å, +25; half of Mn1–Mn1 at 2.40 Å, 1/4 of Mn1–Mn2 at 2.93 Å and 5/9 of Mn2–Mn2 at 2.93 Å, +50. With each relaxed and with the full k-points, the best other state lies 24 meV per Mn higher. The list leaves out further states, from +59 up.", "Band gap (BEEF-vdW): none, so it is a metal. The density of states at the Fermi level, averaged over about 0.1 eV, is 0.65 per eV per atom. Its spin polarisation is 22%, in favour of the minority spin."]}, "run_times": {"this_calculation": ["VASP, BEEF-vdW single point, 22 runs: from 58 s (16 atoms, 175 k-points, light settings) to 48 min (16 atoms, 175 k-points, spin-polarised, light settings) on 32 vCPUs, summing to 3.1 h.", "The learned potential PET-OMat, finite-difference Hessian to precondition DFT's relaxation, 4 runs: from 9 s (16 atoms) to 10 s (32 atoms) on 4 vCPUs, summing to 37 s.", "VASP, BEEF-vdW relaxation, 4 runs: from 8.6 min (16 atoms, 150 k-points, spin-polarised, 5 steps) to 73 min (32 atoms, 60 k-points, spin-polarised, 5 steps) on 32 vCPUs, summing to 1.8 h.", "VASP, BEEF-vdW single point with band energies (16 atoms, 288 k-points, bands at 78 k-points, spin-polarised): 9.4 min on 32 vCPUs (AMD EPYC).", "Together these used 161 vCPU-hours."]}}